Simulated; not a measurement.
{"formula": "Na2BaBr4", "space_group": "Cmcm", "property": "relaxed structure and formation energy", "method": {"name": "r²SCAN+rVV10", "program": "dft"}, "notes": ["A learned potential took the relaxation's first steps, and DFT finished it. No distortion of lower symmetry was looked for, except any that an order of spins or orbitals brings, so the crystal may be unstable against one.", "The hull is built from a list of measured and predicted phases of these elements, in the same method. Most of those were relaxed by a learned potential and then loosely by DFT, which in a few left the potential's cell as it was.", "A label such as Br1 counts that element's sites, in the structure's order.", "The formation energy is relative to bcc Na, bcc Ba and solid Br₂.", "Our list of phases has no other structure of this formula, so none was compared.", "The gap of a halide in r²SCAN+rVV10 is typically 25 to 35% too narrow, by our tests."], "structure": {"cell": {"a": 4.375, "b": 13.616, "c": 14.152}, "sites": [["Na", "8f", 0, 0.3702, 0.0607], ["Ba", "4c", 0, 0.1136, 0.25], ["Br", "4a", 0, 0, 0], ["Br", "4c", 0, 0.4424, 0.25], ["Br", "8f", 0, 0.2735, 0.6174]], "relaxed_in": "r²SCAN+rVV10", "before_relaxation": {"source": "a calculated one from the Alexandria database", "space_group": "Cmcm", "cell": {"a": 4.447, "b": 14.142, "c": 14.44}, "sites": [["Na", "8f", 0, 0.3723, 0.0609], ["Ba", "4c", 0, 0.1141, 0.25], ["Br", "4a", 0, 0, 0], ["Br", "4c", 0, 0.4482, 0.25], ["Br", "8f", 0, 0.2761, 0.6178]]}}, "values": {"formation_energy_eV_per_atom": -2.09, "energy_above_hull_meV_per_atom": 35, "cohesive_energy_eV_per_atom": 3.58, "band_gap_eV": 4.56, "gap_is_direct": false, "least_direct_gap_eV": 4.77, "density_g_per_cm3": 3.96, "volume_Å3_per_atom": 30.11, "magnetic_order": "none", "dimensions_of_bonding": 3, "is_polar": false, "nearest_neighbours_Å": {"Na–Br": 2.84, "Ba–Br": 3.2}, "neighbours": {"Na": "6 Br at 2.84 to 3.04 Å [NaBr₆ octahedron, angles 86 to 96°]", "Ba": "8 Br (2 at 3.20, 4 at 3.27 and 2 at 3.86 Å) [1 more Br at 4.48 Å]", "Br1": "4 Na at 2.94 Å and 2 Ba at 3.86 Å", "Br2": "2 Na at 2.85 Å (140° apart) and 2 Ba at 3.20 Å", "Br3": "3 Na (1 at 2.84 and 2 at 3.04 Å) and 2 Ba at 3.27 Å"}, "shortest_distances_of_other_pairs_Å": {"Na–Na": 3.93}, "lowest_mixture_of_other_formulas": [{"formula": "NaBr", "space_group": "Fm-3m", "share_of_atoms": 0.571, "formation_energy_eV_per_atom": -1.8, "structure_is_from": "the Materials Project"}, {"formula": "BaBr2", "space_group": "Pnma", "share_of_atoms": 0.429, "formation_energy_eV_per_atom": -2.556, "structure_is_from": "the Materials Project"}], "energy_above_that_mixture_meV_per_atom": 35}, "notes_on_the_results": {"notes": ["Through its 6 Br, Na shares edges with 5 Na and 5 Ba, and corners with 3 Na (Na–Br–Na 140 to 180°) and 2 Ba. Through its 8 Br, Ba shares faces with 2 Ba, edges with 10 Na, and corners with 4 Na and 2 Ba.", "The relaxed crystal is itself among the listed phases, one from Alexandria.", "No moments survive from a start with parallel spins.", "The band gap is indirect, from Γ to the zone-boundary point k = (0, 1, 0). The least direct gap lies at a point near k = (0, 0.84, 0). Here k is in the reciprocal axes of the conventional cell."], "on_the_method": {"known_error": "On compounds with a large volume per atom in our tests, it missed measured formation enthalpies by 0.06 eV per atom and volumes by 1.7% on average. Its competing phases and elements may have used any of our builds. Put on one zero, their energies agreed within 0.13 meV per atom in nine of ten, but about one magnetic run in fifty ended in another state."}}, "run_times": {"relaxation_and_ground_state": ["The learned potential PET-MAD, first guess at the structure, which DFT may not use (14 atoms): 10 s on 4 vCPUs (AMD EPYC).", "r²SCAN+rVV10 single point, 2 runs (14 atoms): 22 s (24 k-points, spin-polarised) and 23 s (96 k-points) on 4 vCPUs (Intel Xeon).", "r²SCAN+rVV10 relaxation (14 atoms, 24 k-points, 5 steps): 9 s on 16 vCPUs (Intel Xeon).", "r²SCAN+rVV10 single point with band energies (14 atoms, 24 k-points, bands at 60 k-points): 10 s on 16 vCPUs (Intel Xeon).", "r²SCAN+rVV10 single point with band energies, 2 runs (14 atoms, 24 k-points, bands at 10 k-points): 15 to 22 s each on 4 vCPUs (Intel Xeon).", "Together these used 11 vCPU-minutes."]}}